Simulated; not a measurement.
{"formula": "Na2BeS2", "space_group": "Ibam", "property": "relaxed structure and formation energy", "method": {"name": "r²SCAN", "program": "dft", "known_error": "On compounds other than oxides and halides in our tests, it missed measured formation enthalpies by 0.06 eV per atom and volumes by 1.6% on average. Its competing phases and elements may have used any of our builds. Put on one zero, their energies agreed within 0.13 meV per atom in nine of ten, but about one magnetic run in fifty ended in another state."}, "notes": ["A learned potential took the relaxation's first steps, and DFT finished it. No distortion of lower symmetry was looked for, except any that an order of spins or orbitals brings, so the crystal may be unstable against one.", "The hull is built from a list of measured and predicted phases of these elements, in the same method. Most of those were relaxed by a learned potential and then loosely by DFT, which in a few left the potential's cell as it was.", "The formation energy is relative to bcc Na, hcp Be and orthorhombic S₈.", "Our list of phases has no other structure of this formula, so none was compared.", "The gap in r²SCAN is typically 20 to 30% too narrow, by our tests."], "values": {"formation_energy_eV_per_atom": -1.286, "energy_above_hull_meV_per_atom": 0, "cohesive_energy_eV_per_atom": 3.66, "band_gap_eV": 4.25, "gap_is_direct": false, "least_direct_gap_eV": 4.46, "density_g_per_cm3": 2.16, "volume_Å3_per_atom": 18.32, "magnetic_order": "none", "dimensions_of_bonding": 3, "is_polar": false, "nearest_neighbours_Å": {"Be–S": 2.14, "Na–S": 2.8}, "neighbours": {"Na": "6 S at 2.80 to 3.17 Å and 2 Be at 2.90 Å [NaS₆ octahedron, uneven bonds, angles 65 to 105°]", "Be": "4 S at 2.14 Å [BeS₄ tetrahedron, angles 100 to 115°]", "S": "2 Be at 2.14 Å (80° apart) and 6 Na at 2.80 to 3.17 Å"}, "shortest_distances_of_other_pairs_Å": {"Be–Be": 2.75, "Na–Na": 3.4}, "lowest_mixture_of_other_formulas": [{"formula": "Na6BeS4", "space_group": "P6_3mc", "share_of_atoms": 0.733, "formation_energy_eV_per_atom": -1.275, "structure_is_by_analogy": true}, {"formula": "BeS", "space_group": "F-43m", "share_of_atoms": 0.267, "formation_energy_eV_per_atom": -1.222, "structure_is_from": "the Materials Project"}], "energy_above_that_mixture_meV_per_atom": -26}, "structure": {"cell": {"a": 5.966, "b": 11.165, "c": 5.499}, "sites": [["Na", "8j", 0.1674, 0.3555, 0], ["Be", "4a", 0, 0, 0.25], ["S", "8j", 0.1927, 0.1047, 0]], "relaxed_in": "r²SCAN", "before_relaxation": {"source": "a calculated one, made by putting other elements into a structure from the Materials Project or the Crystallography Open Database and relaxing it with the learned potential PET-OMat", "space_group": "Ibam", "cell": {"a": 6.055, "b": 11.226, "c": 5.533}, "sites": [["Na", "8j", 0.1663, 0.3557, 0], ["Be", "4a", 0, 0, 0.25], ["S", "8j", 0.1907, 0.1042, 0]]}}, "notes_on_the_results": {"notes": ["Through its 6 S, Na shares faces with 2 Be, edges with 12 Na, and corners with 6 Na (Na–S–Na 142 to 166°) and 6 Be. Through its 4 S, Be shares faces with 4 Na, edges with 2 Be, and corners with 12 Na.", "The relaxed crystal is itself among the listed phases, one built by analogy with a form of Na₂ZnS₂.", "No moments survive from a start with parallel spins.", "The band gap is indirect, from a point near k = (0.56, 0, 0) to Γ. The least direct gap lies at Γ. Here k is in the reciprocal axes of the conventional cell."]}, "run_times": {"relaxation_and_ground_state": ["The learned potential PET-MAD, first guess at the structure, which DFT may not use (10 atoms): 13 s on 4 vCPUs (AMD EPYC).", "r²SCAN single point, 2 runs (10 atoms): 10 s (48 k-points, spin-polarised) and 12 s (240 k-points) on 4 vCPUs (Intel Xeon).", "r²SCAN relaxation (10 atoms, 48 k-points, 4 steps): 10 s on 4 vCPUs (Intel Xeon).", "r²SCAN single point with band energies, 2 runs (10 atoms, 48 k-points): 7 s (bands at 11 k-points) and 14 s (bands at 76 k-points) on 4 vCPUs (Intel Xeon).", "Together these used 4.4 vCPU-minutes."]}}